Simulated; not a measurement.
{"material": "amorphous Ni₆₇Zr₃₃", "nominal_atomic_percent": {"Ni": 67.0, "Zr": 33.0}, "how_its_cells_were_made": "The learned potential PET-MAD-S 1.6 cooled 6 melts of about 100 atoms (starting temperature 1800 to 2000 K) at 14 to 16 K/ps, with its pressure corrected to DFT's, to 45% of their starting temperature, and then to 300 K in a few ps. VASP, in r²SCAN at one k-point, without spin, then relaxed each glass's atoms and volume at 0 K. So fast a quench leaves more disorder than a real glass has, and the composition may really crystallise or unmix.", "cell": "Number 5 of 6. One cell's values scatter about the glass's.", "atoms_in_the_cell": {"Ni": 67, "Zr": 33}, "structure": {"method": "A learned potential's quench, relaxed in r²SCAN by VASP.", "cubic_cell_side_angstrom": 11.243, "positions_angstrom": {"Ni": [[8.37, 5.3, 10.22], [7.81, 3.42, 8.56], [7.38, 5.42, 4.18], [3.31, 10.98, 4.78], [9.47, 0.98, 3.15], [2.2, 10.4, 2.45], [5.7, 10.29, 3.82], [10.8, 10.36, 7.26], [11.14, 3.27, 7.22], [2.58, 10.43, 7.36], [6.27, 5.88, 0.12], [0.2, 6.7, 4.93], [0.95, 5.51, 7.08], [5.78, 0.73, 0.15], [4.53, 7.0, 1.4], [5.74, 1.46, 4.44], [8.19, 6.69, 8.18], [11.05, 10.01, 2.72], [8.78, 6.81, 5.49], [7.64, 8.59, 6.7], [2.98, 1.92, 8.67], [10.25, 2.42, 5.04], [9.99, 7.46, 9.81], [3.39, 0.08, 0.4], [3.92, 6.47, 10.29], [5.96, 5.24, 2.32], [2.95, 2.23, 4.74], [4.2, 2.18, 10.71], [5.96, 8.17, 8.37], [6.08, 2.78, 2.16], [6.88, 1.09, 9.05], [6.46, 10.63, 7.46], [2.26, 6.48, 0.83], [1.37, 7.97, 2.81], [5.22, 6.78, 3.91], [8.28, 0.77, 10.88], [10.32, 0.13, 9.88], [9.63, 9.13, 5.39], [2.2, 3.38, 2.53], [9.13, 7.08, 0.76], [7.16, 8.31, 4.36], [6.99, 9.94, 11.02], [10.4, 1.05, 0.92], [2.24, 11.03, 9.64], [0.6, 1.37, 8.77], [10.49, 0.03, 5.02], [1.34, 4.23, 0.24], [1.1, 3.75, 9.09], [3.31, 8.56, 8.99], [7.1, 1.86, 6.76], [6.08, 3.89, 6.41], [8.57, 2.44, 1.43], [3.38, 4.16, 9.7], [8.69, 9.92, 3.18], [0.82, 10.56, 0.52], [5.03, 9.88, 1.29], [5.31, 8.26, 10.66], [9.83, 4.91, 4.03], [10.76, 3.2, 2.17], [7.61, 7.69, 10.35], [10.25, 5.23, 8.71], [3.82, 6.67, 7.74], [1.77, 8.06, 7.26], [3.1, 5.8, 2.95], [5.29, 2.9, 8.57], [0.2, 7.89, 0.53], [10.62, 5.49, 11.15]], "Zr": [[0.53, 9.36, 9.39], [4.06, 1.14, 2.53], [8.99, 4.53, 6.57], [1.44, 6.28, 9.55], [7.85, 2.89, 4.11], [4.65, 4.03, 4.19], [9.41, 1.31, 7.52], [9.72, 7.65, 3.23], [1.29, 1.21, 6.42], [4.57, 1.18, 6.68], [1.58, 1.84, 0.04], [2.8, 8.81, 0.25], [8.46, 4.91, 1.71], [5.91, 5.47, 8.96], [9.5, 9.72, 0.58], [10.47, 7.54, 7.23], [2.76, 6.62, 5.3], [6.16, 6.45, 6.18], [8.43, 9.65, 8.83], [3.84, 8.73, 3.26], [7.18, 0.32, 2.08], [0.48, 5.6, 2.27], [4.59, 9.17, 6.35], [3.23, 4.12, 7.22], [1.15, 9.46, 5.02], [0.99, 4.01, 4.84], [0.85, 1.18, 3.19], [6.76, 3.1, 10.9], [6.85, 8.09, 1.82], [3.98, 4.34, 0.89], [4.8, 10.63, 9.43], [10.01, 3.04, 10.33], [7.68, 10.94, 5.3]]}}, "density": {"method": "The volume that VASP's r²SCAN gave after the learned potential's quench.", "known_error": "Against 31 measured amorphous metals it was 3% high on average, and its root-mean-square error in a change was 9%.", "g_per_cm3": 8.11}, "resistivity": {"method": "Calculated by the Kubo–Greenwood formula, in r²SCAN without spin, by our plane-wave PAW DFT code, at 500 eV on a shifted 3×3×3 mesh. The formula's delta function is broadened to a half-width of 0.1 eV at 1/e of its height. The conductivity is averaged over the axes. The structure is VASP's relaxed one, with no thermal motion, so the temperature enters only by the Fermi function. Spin–orbit coupling, localisation beyond the cell, and a real sample's impurities, voids and surfaces are left out.", "known_error": "It narrowly missed our bar on 93 measured amorphous metals with under 40% of Mn, Fe and Co. It was about 10% low on average, and the root-mean-square error of the logarithm was 26% (32% among films), against 53% for one constant. By a split made afterwards, the 71 that are based on transition metals give 21% against 28%, with 83% of clearly different pairs in the right order, where our bar is 85%. All ten that measure over 300 µΩ cm came out at 0.4 to 0.7 of that. Only one of the 93 held nitrogen, and none was a boride or phosphide of an early transition metal.", "at_300_k_microohm_cm": 167.0, "at_other_broadenings_microohm_cm": {"0.05 eV": 172.0, "0.2 eV": 171.0, "0.4 eV": 166.0}, "notes_on_the_results": {"cautions": ["Among the checked alloys that were calculated at 100 to 200 µΩ cm, one constant did as well as this method (22%), so a small difference from another such alloy may not be real."]}}, "density_of_states": {"method": "Our sums over the same levels, in r²SCAN without spin, by our plane-wave PAW DFT code, each broadened by exp(−x²/s²) with s = 0.15 eV, and counting both spins.", "known_error": "It wasn't checked against measurements. A measured Sommerfeld coefficient is larger than the bare one, by the electrons' coupling to vibrations and spins.", "at_the_fermi_level_per_ev_and_atom": 0.72}, "run_times": ["r²SCAN ground state and Kubo–Greenwood sums in our DFT code (100 atoms): 286 s on 16 vCPUs (AMD EPYC)."]}